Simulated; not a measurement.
{"formula": "Ba3GdRu2O9", "space_group": "P6_3/mmc", "property": "magnetic ground state among collinear orders", "method": {"name": "r²SCAN", "program": "dft", "known_error": "On compounds whose moments are Gd's in our tests, it told rightly whether a magnet has a net moment or is an antiferromagnet in 74 of 88, and gave a net moment to 14 of the 68 antiferromagnets. Its competing phases and elements may have used one too. Put on one zero, their energies agreed within 0.13 meV per atom in nine of ten, but about one magnetic run in fifty ended in another state."}, "notes": ["The moments are spins alone, and a site's is that within a sphere whose radius is about 0.4 of its atom's shortest bond. That holds only a third to three quarters of a 4d or 5d ion's spin.", "A label such as O1 counts that element's sites, in the structure's order."], "caution": "Some of these results are doubtful; see the notes after them.", "structure": {"cell": {"a": 5.931, "c": 14.608}, "sites": [["Ba", "2b", 0, 0, 0.25], ["Ba", "4f", "1/3", "2/3", 0.1007], ["Gd", "2a", 0, 0, 0], ["Ru", "4f", "1/3", "2/3", 0.6626], ["O", "6h", 0.5111, 0.0222, 0.25], ["O", "12k", 0.1764, 0.3528, 0.5904]], "relaxed_in": "r²SCAN", "starting_structure": "a measured one from the Crystallography Open Database"}, "values": {"magnetic_order": "antiferromagnetic", "kind_of_order_is_decided_in_this_method": true, "net_moment_μB_per_formula_unit": 0.0, "site_moments_μB": {"Gd": [6.81, -6.81], "Ru": [1.35, -1.35], "O1": [0.09, -0.09], "O2": [0.12, -0.12]}, "list_of_orders": [{"order": "the ground state's order (spins opposed in none of the Ru–Ru pairs at 2.55 Å, 2/3 at 5.86 Å, none of the Gd–Gd pairs at 7.30 Å and 2/3 of the Gd–Ru pairs at 4.17 Å)", "energy_meV_per_magnetic_atom": -27}, {"order": "spins opposed in none of the Ru–Ru pairs at 2.55 Å, all at 5.86 Å, all of the Gd–Gd pairs at 7.30 Å and half of the Gd–Ru pairs at 4.17 Å", "energy_meV_per_magnetic_atom": -23}, {"order": "Gd opposed to Ru (spins opposed in none of the Ru–Ru pairs at 2.55 Å, none at 5.86 Å, none of the Gd–Gd pairs at 7.30 Å and all of the Gd–Ru pairs at 4.17 Å)", "energy_meV_per_magnetic_atom": -23}, {"order": "parallel spins", "energy_meV_per_magnetic_atom": 0}, {"order": "spins opposed in all of the Ru–Ru pairs at 2.55 Å, none at 5.86 Å, all of the Gd–Gd pairs at 7.30 Å and all of the Gd–Ru pairs at 4.17 Å", "energy_meV_per_magnetic_atom": 24}]}, "measured": ["The measured magnetic order is antiferromagnetic, at 2 K, by magnetometry and heat capacity, on a polycrystal (Chhillar et al., arXiv:2110.01417, 2021).", "A real order can be non-collinear, or repeat over a longer distance than any of the few arrangements that are calculated."], "ground_state": {"method": "r²SCAN", "program": "dft", "energy_above_hull_meV_per_atom": 0}, "notes_on_the_results": {"notes": ["By their coarse meshes of k-points, the list's energies can be several meV off.", "Ru spins are parallel out to 2.55 Å, and opposed in 2/3 of the Ru–Ru pairs at 5.86 Å and in 2/3 at 5.93 Å. Gd spins are opposed in 2/3 of the Gd–Gd pairs at 5.93 Å and in none at 7.30 Å. The spins form alternating (110) layers, 3.0 Å apart.", "This is the lowest state found from 18 collinear starts. The list's distances and energies, per Gd or Ru atom, are from rougher runs with fewer k-points, on the structure relaxed from parallel spins. With the full k-points, and relaxed only where that promised a gain, this state lies 27 meV per Gd or Ru atom below parallel spins. Relaxing this order promised next to no gain, so its structure is the one to which the parallel start relaxed. The list leaves out further states, from −23 up. In the list, the state at +24 is a metal.", "Without a U, the gap in r²SCAN of a compound with moments on an open d shell can be several times too narrow.", "The ground state leaves out spin–orbit coupling, which is strong on Ru, and can change or remove the moments, and with them the order and any gap."]}}